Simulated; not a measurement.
{"formula": "ZrCo2GaAl4", "space_group": "I4/mmm", "property": "orbital make-up of the electronic states", "method": {"name": "r²SCAN, with Löwdin's projections of the states", "program": "our DFT code", "known_error": "In our tests on 61 crystals, our DFT code and VASP agreed within 0.05 eV on a centre and 1 point on a share nine times in ten, but another choice of orbitals often changes a share by 10 to 60% of itself, and typically moves a centre by 0.1 eV, or by 0.3 for an early metal's d and 0.7 for a metal's p."}, "notes": ["Our DFT code projects the states on free atoms' orbitals, made orthogonal by Löwdin's method, and our own script averages over energy, so counts and shares are approximate.", "A shell's centre is the mean energy of the middle 80% of its filled states, over all its element's atoms, and its marks are the means around their 10% and 90% points. Its count includes its share of the bonds, so a formally empty shell has one too.", "Energies are from the Fermi level, and states are counted down to −12 eV, or −17 for Zr 4d, Ga 4s, Ga 4p and Al 3p. A shell may have gaps between its marks, so its centre is a mean and needn't be a level. Weight in a distant band can pull a mark far out, and the centre too.", "Densities of states are of both spins, and are converged to about 5%, except beside narrow peaks and in dips. Those at the Fermi level are averaged over about 0.1 eV, so beside a steep edge they take in its tail.", "The rest of the states lies in shells that aren't named, such as most elements' outer s, or in no orbital, as between the atoms. Most metals' empty p shells aren't projected on, so their neighbours' counts and shares take in part of that weight.", "The remaining notes are on the crystal's structure and ground state.", "r²SCAN puts the magnetic metals Cr, Fe and Co too low in energy beside many of their compounds, so one that has been made can seem unstable, most of all where that element is among its competing phases."], "caution": "The crystal's structure or ground state is in some doubt; see the notes after the results.", "values": {"filled_shells": {"Zr 4d": {"electrons_per_atom": 3.4, "centre_eV": -2.19, "lower_mark_eV": -5.8, "upper_mark_eV": -0.4}, "Co 3d": {"electrons_per_atom": 8.1, "centre_eV": -1.88, "lower_mark_eV": -3.7, "upper_mark_eV": -0.7}, "Ga 4s": {"electrons_per_atom": 1.1, "centre_eV": -6.28, "lower_mark_eV": -9.1, "upper_mark_eV": -2.5}, "Ga 4p": {"electrons_per_atom": 2.1, "centre_eV": -3.23, "lower_mark_eV": -7.3, "upper_mark_eV": -1.0}, "Al 3p": {"electrons_per_atom": 2.2, "centre_eV": -3.94, "lower_mark_eV": -8.1, "upper_mark_eV": -1.1}}, "states_at_the_fermi_level_per_eV_per_atom": 0.36, "mean_states_per_eV_per_atom_in_ranges_from_the_fermi_level": {"−1.5 to 0 eV": 0.84, "−0.3 to 0 eV": 0.42, "0 to 0.3 eV": 0.33, "0 to 1.5 eV": 0.31}, "shares_at_the_fermi_level_percent": {"Co 3d": 42, "Zr 4d": 27, "Al 3p": 20, "Ga 4p": 4, "the rest": 7}, "states_at_the_fermi_level_per_eV_per_atom_of_its_element": {"Zr 4d": 0.76, "Co 3d": 0.6, "Ga 4s": 0.011, "Ga 4p": 0.13, "Al 3p": 0.14}}, "structure": {"cell": {"a": 3.942, "c": 14.732}, "sites": [["Zr", "2a", 0, 0, 0], ["Co", "4e", 0, 0, 0.2407], ["Ga", "2b", 0, 0, 0.5], ["Al", "8g", 0, 0.5, 0.1515]], "relaxed_in": "r²SCAN", "starting_structure": "a calculated one, made by putting other elements into a structure from the Materials Project or the Crystallography Open Database and relaxing it with the learned potential PET-OMat"}, "ground_state": {"method": "r²SCAN", "program": "our DFT code", "energy_above_hull_meV_per_atom": 8, "magnetic_order": "ferromagnetic", "kind_of_order_is_decided_in_this_method": false}, "notes_on_the_results": {"notes": ["Within 1.5 eV of the Fermi level the density of states, per eV and atom and averaged over about 0.1 eV, is highest (1.63) at −1.45 eV. It stays above half of that from −2.93 to −0.83 eV, which reaches beyond those 1.5 eV. Within 1.5 eV of the Fermi level it is lowest (0.19) at +0.70 eV.", "The remaining notes are on the crystal's structure and ground state.", "The magnetic order is undecided, since the lowest states are too close to rank with confidence. DFT often gives a metal weak moments that the real one lacks, so this one's may not be real."]}, "run_times": {"this_property": ["Our DFT code, r²SCAN single point with density of states (8 atoms, 9×9×9 k-mesh, 17×17×17 k-mesh for the density of states, spin-polarised): 34 s on 16 vCPUs (AMD EPYC)."]}}